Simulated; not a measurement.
{"formula": "K3Tm3US8", "space_group": "R-3m", "property": "refractive index and optical absorption", "method": {"name": "r²SCAN+rVV10 by independent particles, moved to HSE06's gap, without excitons, local fields, phonons or spin–orbit coupling", "program": "Our DFT code (and our DFT code for the ground state's spin–orbit coupling)", "known_error": "We have no test on magnets or with 4f electrons held in the core, and in our tests on 54 other crystals with direct gaps over 1.2 eV, it missed the refractive index measured below the gap by 3% on average."}, "notes": ["Spin–orbit coupling, which is left out, splits a partly filled f shell, and may change the gap and this spectrum markedly.", "The onsets share the error of HSE06's gap. We have no test on such magnets, and in our tests on four magnetic dioxides of actinides HSE06 missed the measured gap by 0.3 eV on average.", "The remaining notes are on the crystal's structure and ground state.", "Tm is calculated as trivalent, with its 4f electrons held in the core, so their moment and levels are left out. Its PAW file is pslibrary's, regenerated with an added f projector that was set by agreement with VASP.", "Tm's empty 4f level may really lie below the conduction band, and narrow the gap.", "A partly filled 5f shell has several states in r²SCAN, and a calculation can end in one that is up to 0.1 eV per atom above the lowest, with another gap and another ranking of the magnetic orders.", "The ground state's moments on uranium are the spins alone, without the orbital moments that spin–orbit coupling brings. The real moments on uranium, and their order, may be quite different, or they may vanish.", "r²SCAN puts the filled 5f levels of uranium too high and the empty ones too low, so the real gap may be much wider than r²SCAN's.", "r²SCAN+rVV10 can choose the wrong magnetic order, or give one to a crystal that really has none."], "caution": "Some of these results are doubtful; see the notes after them.", "structure": {"cell": {"a": 7.913, "c": 22}, "sites": [["K", "9d", 0.5, 0, 0.5], ["Tm", "9e", 0.5, 0, 0], ["U", "3a", 0, 0, 0], ["S", "6c", 0, 0, 0.2668], ["S", "18h", 0.1674, 0.8326, 0.0662]], "relaxed_in": "r²SCAN+rVV10", "starting_structure": "a calculated one from the Alexandria database"}, "values": {"refractive_index_at_long_wavelengths": 2.06, "electronic_permittivity": 4.24, "refractive_index_at_589_nm": 2.13, "refractive_index_at_589_nm_by_polarisation": {"across c": 2.18, "along c": 2.02}, "birefringence_at_long_wavelengths": 0.138, "birefringence_at_589_nm": 0.173, "abbe_number": 19, "onset_of_direct_absorption_at_1_per_μm_eV": 2.83, "onset_above_band_gap_eV": 0.07, "onset_of_direct_absorption_at_10_per_μm_eV": 4.71, "direct_absorption_at_589_nm_per_μm": 0, "efficiency_of_an_ideal_solar_cell_0.5_μm_thick_by_direct_absorption_percent": 4.2}, "ground_state": {"method": "r²SCAN+rVV10", "program": "Our DFT code, and our DFT code for spin–orbit coupling", "energy_above_hull_meV_per_atom": 16, "magnetic_order_without_4f_moments": "antiferromagnetic"}, "notes_on_the_results": {"notes": ["Every transition is moved up by 1.82 eV, which makes the least direct gap 2.79 eV, as in HSE06. The band gap in HSE06 is 2.76 eV, and without phonons nothing is absorbed between the two.", "The transition across r²SCAN+rVV10's least direct gap is forbidden or nearly so: its Kane energy 2|p|²/m is under 0.01 eV. No transition at that point up to 3.0 eV higher has a mean Kane energy of 1 eV.", "Some polarisation reaches 1 per μm at 2.79 eV, and at 3.47 eV all of them do, a spread of 0.68 eV. By axis, it is first reached at 2.81 eV across c and 3.46 eV along c. In between, the strongest absorption falls back to 0.28 per μm, at 2.98 eV.", "Up to 10 eV, the mean ε₂, smoothed by 0.1 eV, has peaks of 0.22 at 2.9 eV, 0.55 at 3.7 eV, 5.2 at 6.3 eV and 6.7 at 8.8 eV.", "The mean indices, the absorption, its onsets and the efficiency are from n and k averaged over the three principal polarisations, whose permittivities are the eigenvalues of the complex tensor. The electronic permittivity is the mean of those eigenvalues in the static limit, and so needn't be the mean index squared.", "Sunlight (AM1.5G) offers 3.5 mA/cm² above the band gap of 2.76 eV, of which a film 500 nm thick on a mirror, with no reflection at its front, absorbs 1.9. With only the radiative loss of a perfect absorber with that gap, a film's efficiency would be 4.2%. That is as uncertain as the absorption near the edge.", "The shift exceeds the gap that it corrects, so the strength of the absorption near the edge is uncertain. Where that absorption is strong, the index is uncertain too, even at long wavelengths. In a magnet one shift for all transitions is crude, and those within an ion's own shell, which colour many such crystals, are missing. Its magnetic order, with its orbitals, has less symmetry than the given structure, and so adds to any difference between polarisations. Domains, or warmth, would average that part out. With uranium, spin–orbit coupling could lower the edge by anything from almost nothing to about 1.2 eV, and no value from this spectrum is corrected for that. If p, d or f levels of uranium form a band edge, spin–orbit coupling mixes them, which can brighten a weak or forbidden transition, though not one that parity forbids, and can shrink the spread between polarisations. The 4f electrons of Tm are held in the core, so every transition from or to them is missing, and the real crystal can absorb light below these onsets. r²SCAN+rVV10 misplaces the f levels of uranium, so the transitions from or to them are unreliable.", "The order of its spins splits polarisations that the given structure makes alike, so the spread of the onsets is unsure, and the birefringence may owe something to that order.", "The remaining notes are on the crystal's structure and ground state.", "A distortion to a lower symmetry strains the crystal by up to 0.2%, which is averaged out in the structure that is given.", "The earlier builds can't add it with PAW files that hold 4f electrons in the core. The runs started from the ground state's moments, but not from its filling of the f orbitals, and may have ended in another. The two runs' gaps are 0.89 eV with the coupling and 0.99 eV without it, and the gap that is given adds that change to the ground state's own. The run with the coupling was started afresh, and also from the state without it. The starts ended within 0.1 meV per atom of each other, and the first is given. The spins' common axis was held where it started, and another may be lower in energy."]}, "run_times": {"this_property": ["Our DFT code, HSE06 single point with band energies, 2 runs (30 atoms, 12 k-points, bands at 6 k-points, spin-polarised): 49 to 50 min each on 32 vCPUs (Intel Xeon).", "Our DFT code, PBEsol+U single point, 2 runs (30 atoms, 4 k-points, spin-polarised): 25 s to 11 min each on 4 vCPUs (Intel Xeon).", "Our DFT code, PBEsol+U search for the lowest filling of the orbitals (30 atoms, 4 k-points, spin-polarised, light settings): 8.0 min on 4 vCPUs (Intel Xeon).", "Our DFT code, r²SCAN+rVV10 single point with independent-particle optics, with its SCF unconverged, 2 runs (30 atoms, 60 k-points, 197 empty bands, spin-polarised): 11 to 14 min each on 16 vCPUs (Intel Xeon).", "Our DFT code, r²SCAN+rVV10 single point with independent-particle optics (30 atoms, 60 k-points, 197 empty bands, k·p interpolation between the k-points, spin-polarised): 79 min on 32 vCPUs (Intel Xeon).", "Our DFT code, r²SCAN+rVV10 single point with independent-particle optics (30 atoms, 60 k-points, 1 k-point for the optics, 100 empty bands, spin-polarised): 24 min on 16 vCPUs (Intel Xeon).", "Together these used 109 vCPU-hours."]}}